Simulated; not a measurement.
{"formula": "Ti3Ni4Sb4", "space_group": "I-42m", "property": "surface energy and band edges", "of": {"face": "(1 0 1)", "terminations": ["half a plane of Sb, with Ni at 0.71 Å beneath it as cut", "half a plane of Sb, with Ni at 0.71 Å beneath it as cut"]}, "method": {"name": "r²SCAN on a slab, with HSE06 for the band edges that are marked so", "program": "dft", "known_error": "In our tests on ten faces, ionisation energies were on average 0.4 eV off in HSE06 and 0.8 in r²SCAN, and up to 1.1 and 1.7 too low (MgO), and seven faces' affinities 0.3 and 0.4 eV off on average, and up to 0.9 and 1.2; the surface energy is untested."}, "notes": ["The slab has no spin, so any moment that Ni would take up at the face is left out.", "The band edges are the crystal's own, and leave out the face's states in the gap, which either side may hold.", "The cut leaves half of one plane on each side, and a face that ends in a whole plane can have very different values.", "The cut breaks 10.5 Ni–Sb (2.52 to 2.57 Å), 10.5 Ti–Sb (2.91 to 2.94 Å) and 5.2 Ti–Ni (2.51 Å) bonds per nm², for the two new faces together.", "The slab's two sides end in the same planes, but their atoms may lie differently, so its energy and stress are their means, and any pair of numbers has one for each.", "The slab is bare and stoichiometric. A learned potential (PET-OMat) chose its cut and starting positions, from which r²SCAN relaxed it, with its middle held. A reconstruction may have been missed.", "The values leave out spin–orbit coupling."], "caution": "Some of these results are doubtful; see the notes after them.", "structure": {"cell": {"a": 5.878, "c": 11.621}, "sites": [["Ti", "2a", 0, 0, 0], ["Ti", "4d", 0, 0.5, 0.25], ["Ni", "8i", 0.236, 0.236, 0.1295], ["Sb", "4c", 0, 0.5, 0], ["Sb", "4e", 0, 0, 0.2641]], "relaxed_in": "r²SCAN", "starting_structure": "a calculated one from the Open Quantum Materials Database", "slab": {"atoms": 66, "thickness_A": 15.7, "surface_cell": {"a": 7.14, "b": 10.96, "gamma": 102.2}}}, "values": {"mean_surface_energy_J_per_m2": 1.62, "ionisation_energy_eV": [4.7, 4.74], "electron_affinity_eV": [3.98, 4.01], "ionisation_energy_hse06_eV": [4.76, 4.81], "electron_affinity_hse06_eV": [3.94, 3.99], "filled_surface_states_above_valence_top_eV": 0.24, "empty_surface_states_below_conduction_bottom_eV": 0.38, "mean_tensile_surface_stress_averaged_over_directions_N_per_m": 1.3, "outer_atoms_move_out_from_slab_middle_A": [{"Sb": -0.1}, {"Sb": -0.11}]}, "ground_state": {"method": "r²SCAN", "program": "dft", "energy_above_hull_meV_per_atom": 0, "magnetic_order": "none"}, "notes_on_the_results": {"notes": ["The slab has a gap of at most 0.2 eV, because its faces have states of their own or charge passes between them. Moments or a larger reconstruction could widen the gap and lower the energy.", "Another cut of this face gives 1.64 J/m², as the mean of its two sides.", "Another cut of this face gives 1.63 J/m².", "The remaining notes are on the crystal's structure and ground state.", "Without spin–orbit coupling, a narrow gap in r²SCAN of a compound of Sb, Te, Hg or Tl can be too wide as well as too narrow."]}, "run_times": {"this_property": ["The learned potential PET-OMat, first guess at the structure, which DFT may not use (11 atoms): 9 s on 4 vCPUs (AMD EPYC).", "The learned potential PET-OMat, screening and relaxations of candidate slabs, 4 runs (at most 128 atoms): from 56 s (1 face) to 4.4 min (12 faces) on 16 vCPUs (AMD EPYC), summing to 8.0 min.", "r²SCAN single point, 27 runs: from 17 s (44 atoms, 6 k-points, cell with vacuum) to 1.8 min (55 atoms, 64 k-points, cell with vacuum) on 16 vCPUs (AMD EPYC), summing to 24 min.", "r²SCAN single point, 8 runs: from 23 s (11 atoms, 144 k-points) to 70 s (22 atoms, 105 k-points) on 4 vCPUs (AMD EPYC), summing to 4.9 min.", "r²SCAN relaxation in a fixed cell, 16 runs (cell with vacuum): from 18 s (22 atoms, 16 k-points, 4 steps) to 2.5 min (66 atoms, 12 k-points, 6 steps) on 16 vCPUs (AMD EPYC), summing to 17 min.", "HSE06 single point with band energies (11 atoms, 75 k-points, bands at 3 k-points): 34 s on 16 vCPUs (AMD EPYC).", "r²SCAN single point with band energies, 2 runs (11 atoms, bands at 1 k-point): 11 s (75 k-points) and 13 s (5×5×5 k-mesh) on 4 vCPUs (AMD EPYC).", "r²SCAN single point with band energies, 2 runs (66 atoms, cell with vacuum): 2.8 min (12 k-points, bands at 17 k-points) and 3.1 min (15 k-points, bands at 18 k-points) on 16 vCPUs (AMD EPYC).", "HSE06 single point, 6 runs (cell with vacuum): from 76 s (22 atoms, 16 k-points) to 3.5 min (44 atoms, 6 k-points) on 16 vCPUs (AMD EPYC), summing to 13 min.", "Together these used 19 vCPU-hours.", "These runs were for 6 cuts of its faces together."]}}